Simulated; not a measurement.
{"formula": "BaPt3Al5", "space_group": "Cmcm", "property": "relaxed structure and formation energy", "method": {"name": "r²SCAN", "program": "our DFT code", "known_error": "On alloys and other crystals with few anions or none in our tests, it missed measured formation enthalpies by 0.05 eV per atom and volumes by 1.5% on average. Its competing phases and elements may have used any of our builds. Put on one zero, their energies agreed within 0.13 meV per atom in nine of ten, but about one magnetic run in fifty ended in another state."}, "notes": ["A learned potential took the relaxation's first steps, and DFT finished it. No distortion of lower symmetry was looked for, except any that an order of spins or orbitals brings, so the crystal may be unstable against one.", "The values with spin–orbit coupling rest on a further run, with no atom moved. All the others leave it out. In our tests on six compounds, our DFT code and VASP differed by 0.01 eV per atom on average in the coupling's effect on the formation energy.", "The hull is built from a list of measured and predicted phases of these elements, in the same method. Most of those were relaxed by a learned potential and then loosely by DFT, which in a few left the potential's cell as it was.", "In our tests the cohesive energies of 22 transition metals missed by 0.4 eV per atom on average, and a compound carries its elements' errors in proportion.", "The states at the Fermi level are averaged over about 0.1 eV.", "A label such as Pt1 counts that element's sites, in the structure's order.", "The formation energy is relative to bcc Ba, fcc Pt and fcc Al.", "Our list of phases has no other structure of this formula, so none was compared."], "values": {"formation_energy_eV_per_atom": -0.976, "energy_above_hull_meV_per_atom": 7, "cohesive_energy_eV_per_atom": 5.09, "band_gap_eV": 0.0, "states_at_fermi_level_per_eV_per_atom": 0.37, "unenhanced_sommerfeld_coefficient_mJ_per_K2_per_mol_of_atoms": 0.87, "density_g_per_cm3": 8.22, "volume_Å3_per_atom": 19.26, "magnetic_order": "none", "formation_energy_with_spin_orbit_eV_per_atom": -0.964, "band_gap_with_spin_orbit_eV": 0.0, "states_at_fermi_level_with_spin_orbit_per_eV_per_atom": 0.37, "dimensions_of_bonding": 3, "is_polar": false, "nearest_neighbours_Å": {"Pt–Al": 2.47, "Ba–Pt": 3.54}, "neighbours": {"Ba": "7 Pt (2 at 3.54, 4 at 3.55 and 1 at 3.62 Å), 14 Al at 3.62 to 4.03 Å and 2 Ba at 4.17 Å", "Pt1": "6 Al (4 at 2.56 and 2 at 2.67 Å) and 3 Ba (2 at 3.54 and 1 at 3.62 Å) [2 more Al at 3.52 Å]", "Pt2": "7 Al at 2.47 to 2.67 Å, 1 Pt at 3.02 Å and 2 Ba at 3.55 Å", "Al1": "4 Pt at 2.57 Å, 6 Al (2 at 2.70 and 4 at 2.91 Å) and 2 Ba at 3.88 Å [2 more Pt at 3.52 Å]", "Al2": "4 Pt (1 at 2.48 and 3 at 2.67 Å), 5 Al (1 at 2.70, 2 at 2.94 and 2 at 3.02 Å) and 2 Ba at 3.62 Å", "Al3": "4 Pt (1 at 2.47, 2 at 2.56 and 1 at 2.60 Å), 5 Al (1 at 2.59, 2 at 2.91 and 2 at 3.02 Å) and 3 Ba (2 at 3.78 and 1 at 3.83 Å)"}, "lowest_mixture_of_other_formulas": [{"formula": "Pt2Al3", "space_group": "P-3m1", "share_of_atoms": 0.556, "formation_energy_eV_per_atom": -1.083, "structure_is_from": "the Materials Project"}, {"formula": "BaPtAl2", "space_group": "Cmcm", "share_of_atoms": 0.444, "formation_energy_eV_per_atom": -0.858, "structure_is_by_analogy": true}], "energy_above_that_mixture_meV_per_atom": 7}, "structure": {"cell": {"a": 4.167, "b": 12.948, "c": 12.849}, "sites": [["Ba", "4c", 0, 0.1684, 0.25], ["Pt", "4c", 0, 0.8892, 0.25], ["Pt", "8f", 0, 0.3883, 0.5339], ["Al", "4a", 0, 0, 0], ["Al", "8f", 0, 0.1989, 0.562], ["Al", "8f", 0, 0.4466, 0.1491]], "relaxed_in": "r²SCAN", "before_relaxation": {"source": "a calculated one from the Alexandria database", "space_group": "Cmcm", "cell": {"a": 4.171, "b": 13.066, "c": 12.957}, "sites": [["Ba", "4c", 0, 0.1677, 0.25], ["Pt", "4c", 0, 0.8859, 0.25], ["Pt", "8f", 0, 0.388, 0.5345], ["Al", "4a", 0, 0, 0], ["Al", "8f", 0, 0.1992, 0.5627], ["Al", "8f", 0, 0.4468, 0.149]]}}, "notes_on_the_results": {"notes": ["No lower state came from starting with parallel spins."]}, "run_times": {"relaxation_and_ground_state": ["The learned potential PET-MAD, first guess at the structure, which DFT may not use (18 atoms): 10 s on 4 vCPUs (AMD EPYC).", "Our DFT code, r²SCAN single point, 5 runs (18 atoms): from 11 s (96 k-points, light settings) to 62 s (288 k-points) on 4 vCPUs, summing to 2.2 min.", "Our DFT code, r²SCAN relaxation, 2 runs (18 atoms): 70 s (108 k-points, 6 steps) and 2.2 min (288 k-points, 4 steps) on 4 vCPUs (Intel Xeon).", "Our DFT code, r²SCAN single point with band energies (18 atoms, 180 k-points, bands at 124 k-points): 22 s on 16 vCPUs (AMD EPYC).", "Our DFT code, r²SCAN single point with density of states (18 atoms, 96 k-points, 768-point k-mesh for the density of states): 2.1 min on 4 vCPUs (Intel Xeon Platinum 8259CL).", "Our DFT code, r²SCAN+SOC single point with density of states (18 atoms, 96 k-points, 768-point k-mesh for the density of states): 45 s on 16 vCPUs (AMD EPYC).", "Together these used 49 vCPU-minutes."]}}